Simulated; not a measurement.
{"formula": "Ag(AsF6)F", "space_group": "Imma", "property": "refractive index and optical absorption", "method": {"name": "r²SCAN by independent particles, moved to HSE06's gap, without excitons, local fields, phonons or spin–orbit coupling", "program": "dft", "known_error": "We have no test on magnets, and in our tests on 54 other crystals with direct gaps over 1.2 eV, it missed the refractive index measured below the gap by 3% on average."}, "notes": ["The onsets share the error of HSE06's gap. We have no test on such magnets, and in our tests on 44 magnetic insulators of 3d metals HSE06 missed the measured gap by 0.7 eV on average.", "Coordinates of k are in the reciprocal axes of the conventional cell.", "The remaining notes are on the crystal's structure and ground state.", "r²SCAN can choose the wrong magnetic order, or give one to a crystal that really has none."], "caution": "Some of these results are doubtful; see the notes after them.", "structure": {"cell": {"a": 7.554, "b": 11.202, "c": 6.528}, "sites": [["Ag", "4c", 0.25, 0.25, 0.25], ["As", "4a", 0, 0, 0], ["F", "4e", 0, 0.25, 0.3576], ["F", "8h", 0, 0.0011, 0.262], ["F", "16j", 0.1646, 0.1112, 0.9983]], "relaxed_in": "r²SCAN", "starting_structure": "a guess, made by putting other elements into another crystal's structure, and relaxing or resizing it with learned potentials"}, "values": {"refractive_index_at_long_wavelengths": 1.59, "electronic_permittivity": 2.57, "refractive_index_at_589_nm": 1.69, "refractive_index_at_589_nm_by_polarisation": {"along a": 2.15, "along b": 1.46, "along c": 1.47}, "birefringence_at_long_wavelengths": 0.437, "birefringence_at_589_nm": 0.69, "abbe_number": 5.0, "onset_of_direct_absorption_at_1_per_μm_eV": 3.04, "onset_above_band_gap_eV": 0.0, "onset_of_direct_absorption_at_10_per_μm_eV": 3.04, "direct_absorption_at_589_nm_per_μm": 0, "efficiency_of_an_ideal_solar_cell_0.5_μm_thick_by_direct_absorption_percent": 3.4}, "ground_state": {"method": "r²SCAN", "program": "dft", "energy_above_hull_meV_per_atom": 0, "magnetic_order": "antiferromagnetic"}, "notes_on_the_results": {"notes": ["Every transition is moved up by 1.88 eV, which makes the least direct gap 3.04 eV, as in HSE06. That is also its band gap.", "The transition across r²SCAN's least direct gap, at the zone-boundary point k = (0.5, 0, 0.5), is weak: its Kane energy 2|p|²/m is 0.28 eV, as a mean over polarisations (0.84 along a, 0.00 along b and 0.01 along c). No transition at that point up to 3.0 eV higher has a mean Kane energy of 1 eV. But absorption is strong just above that gap, so the transition across the least direct gap doesn't describe the edge.", "The polarisations' onsets lie close together: their spread, from where one reaches 1 per μm to where all do, is 0.04 eV.", "Up to 10 eV, the mean ε₂, smoothed, has 7 peaks, of which the lowest in energy and the most prominent are 6.0 at 3.1 eV, 1.8 at 4.1 eV, 0.63 at 5.6 eV and 0.90 at 10.0 eV.", "The mean indices, the absorption, its onsets and the efficiency are from n and k averaged over the three principal polarisations, whose permittivities are the eigenvalues of the complex tensor. The electronic permittivity is the mean of those eigenvalues in the static limit, and so needn't be the mean index squared.", "Sunlight (AM1.5G) offers 1.7 mA/cm² above the band gap of 3.03 eV, of which a film 500 nm thick on a mirror, with no reflection at its front, absorbs 1.3. With only the radiative loss of a perfect absorber with that gap, a film's efficiency would be 3.4%. That is as uncertain as the absorption near the edge.", "At photon energies where a polarisation has a negative ε₁ and an ε₂ under 0.05, it reflects light and hardly absorbs it, so its k counts as zero in the absorption, the onsets and the efficiency. That holds for a uniform film, and for these smeared lines, which have no far tails. Lines with tails could absorb much of that light, and so could a film of very fine grains, unless all three ε₁ are negative. Counting that k would raise the efficiency from 3.4 to 3.8%.", "The shift exceeds the gap that it corrects, so the strength of the absorption near the edge is uncertain. Where that absorption is strong, the index is uncertain too, even at long wavelengths. In a magnet one shift for all transitions is crude, and those within an ion's own shell, which colour many such crystals, are missing.", "The remaining notes are on the crystal's structure and ground state.", "Without a U, the gap in r²SCAN of a compound with moments on an open d shell can be several times too narrow."]}, "run_times": {"this_property": ["HSE06 single point with band energies (18 atoms, 36 k-points, bands at 5 k-points, spin-polarised): 82 s on 16 vCPUs (AMD EPYC).", "r²SCAN single point with independent-particle optics, 2 runs (18 atoms, 144 k-points, spin-polarised): 47 s (1 k-point for the optics, 24 empty bands) and 9.4 min (58 empty bands) on 16 vCPUs (AMD EPYC).", "Together these used 3.1 vCPU-hours."]}}